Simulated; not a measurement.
{"formula": "Hf2PtAg3", "space_group": "P4mm", "property": "altermagnetism and spin splitting", "method": {"name": "r²SCAN", "program": "dft", "known_error": "Its classing of a given order agreed with a second analysis for all 137 antiferromagnets in our tests, so it is as sure as the calculated order and structure."}, "notes": ["The values leave out spin–orbit coupling.", "The remaining notes are on the crystal's structure and ground state.", "r²SCAN can give a metal moments that are too large, or that the real one lacks, and can choose the wrong order."], "caution": "The crystal's structure or ground state is in some doubt; see the notes after the results.", "values": {"is_altermagnet": false, "largest_spin_moment_within_a_sphere_μB": 0.18}, "structure": {"cell": {"a": 3.51, "c": 8.793}, "sites": [["Hf", "1a", 0, 0, 0], ["Hf", "1b", 0.5, 0.5, 0.4799], ["Pt", "1a", 0, 0, 0.3359], ["Ag", "1a", 0, 0, 0.6656], ["Ag", "1b", 0.5, 0.5, 0.1617], ["Ag", "1b", 0.5, 0.5, 0.8232]], "relaxed_in": "r²SCAN", "starting_structure": "a calculated one from the Open Quantum Materials Database"}, "ground_state": {"method": "r²SCAN", "program": "dft", "energy_above_hull_meV_per_atom": 83, "magnetic_order": "antiferromagnetic", "kind_of_order_is_decided_in_this_method": false}, "notes_on_the_results": {"notes": ["In the calculated order, spins are parallel out to 7.85 Å, and opposed in all of the Hf1–Hf1 pairs at 8.79 Å and in all at 9.47 Å. An element's sites are numbered as they come in the structure. The real crystal's pattern can be another.", "It isn't an altermagnet, since a translation takes one spin's atoms to the other's, which makes the two spins' bands the same at every k-point. None of the orders that were searched is one.", "The remaining notes are on the crystal's structure and ground state.", "The magnetic order is undecided, since the lowest states are too close to rank with confidence."]}}